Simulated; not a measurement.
{"formula": "BaTe3O7", "space_group": "P2_1/c", "property": "phonon spectrum", "method": {"name": "harmonic phonons by finite displacements in r²SCAN", "program": "The DFT code for the forces and phonopy 4.13 for the interpolation, with our own scripts for the force constants and sums", "known_error": "In our tests of r²SCAN on insulators without moments, the highest optical frequency at Γ, without any longitudinal shift, was typically 1.3% from the measured one (91 crystals) and the entropy at 298 K 1.2% (62), with nine in ten within about 6 and 4%, but one soft polar mode was 30% too low."}, "notes": ["The force constants are from frozen waves at 8 distinct wavevectors, on a superlattice that is at least 10 Å across.", "The LO–TO splitting is from Born charges and ε∞ found by perturbation theory with r²SCAN.", "The optical frequencies at Γ are without the shift of the longitudinal modes.", "The sums over the modes are given whether or not the crystal survives to each temperature, and leave out anharmonicity and thermal expansion.", "An instability between the calculated wavevectors could be missed, as could a weak one to a uniform strain.", "The Debye temperature is that of a Debye spectrum with the same mean frequency, and can lie far from the usual one, which rests on the sound waves.", "The dispersion's lines are in the reciprocal axes of the conventional cell, and run from Γ up to the wave that doubles the primitive cell. A point with * is interpolated, which is least sure for the lowest branches, and can make a real mode imaginary. At ζ = 0 the longitudinal modes have their shift for that direction. Only the lowest and the highest modes are listed, and … stands for the rest.", "Wavevectors q are in the reciprocal axes of the conventional cell.", "The values leave out spin–orbit coupling.", "The remaining notes are on the crystal's structure and ground state.", "The gap in r²SCAN is typically 20 to 30% too narrow, by our tests."], "values": {"has_imaginary_modes": false, "highest_frequency_cm-1": 792, "optical_frequencies_at_gamma_cm-1": [37, 38, 43, 46, 50, 52, 55, 55, 59, 61, 61, 65, 66, 74, 75, 77, 78, 84, 86, 88, 88, 91, 93, 102, 106, 106, 110, 117, 119, 122, 123, 129, 130, 138, 140, 140, 141, 145, 146, 149, 152, 156, 158, 164, 166, 171, 180, 181, 183, 193, 199, 207, 213, 213, 216, 216, 222, 224, 233, 237, 240, 251, 258, 259, 262, 274, 276, 276, 282, 291, 293, 299, 304, 311, 318, 319, 340, 341, 347, 348, 354, 359, 368, 371, 372, 373, 376, 383, 390, 405, 406, 415, 417, 429, 452, 461, 461, 464, 470, 490, 498, 545, 545, 564, 593, 601, 604, 620, 625, 629, 631, 637, 638, 652, 653, 671, 685, 688, 693, 709, 714, 744, 752, 753, 762, 771, 777, 785, 787], "highest_longitudinal_frequency_at_gamma_cm-1": 792, "frequencies_at_zone_boundary_cm-1": {"q = (0, 0, 1/2)": [22, 22, 22, 22, 35, 35, 51, 51, 52, 52, 57, 57, 63, 63, 69, 69, 72, 72, 78, 78, 84, 84, 90, 90, 94, 94, 105, 105, 109, 109, 119, 119, 124, 124, 130, 130, 136, 136, 137, 137, 145, 145, 157, 157, 159, 159, 164, 164, 178, 178, 196, 196, 200, 200, 208, 208, 213, 213, 216, 216, 233, 233, 242, 242, 254, 254, 264, 264, 277, 277, 282, 282, 292, 292, 304, 304, 318, 318, 338, 338, 344, 344, 357, 357, 362, 362, 370, 370, 381, 381, 397, 397, 405, 405, 416, 416, 442, 442, 461, 461, 474, 474, 495, 495, 554, 554, 594, 594, 603, 603, 623, 623, 632, 632, 638, 638, 652, 652, 684, 684, 691, 691, 714, 714, 752, 752, 760, 760, 774, 774, 786, 786], "q = (1/2, 0, 0)": [25, 30, 36, 36, 41, 41, 44, 53, 54, 58, 59, 60, 63, 64, 65, 65, 67, 72, 76, 80, 81, 82, 88, 88, 88, 93, 103, 103, 112, 113, 118, 123, 123, 124, 129, 132, 137, 140, 143, 144, 146, 146, 149, 150, 152, 154, 158, 172, 172, 181, 188, 188, 193, 199, 203, 207, 213, 215, 219, 220, 223, 235, 236, 241, 249, 250, 263, 266, 272, 278, 284, 290, 291, 296, 307, 311, 313, 327, 330, 333, 338, 344, 345, 353, 361, 368, 372, 372, 378, 381, 390, 401, 404, 404, 415, 420, 434, 451, 456, 460, 468, 477, 490, 497, 551, 552, 566, 569, 612, 624, 625, 627, 632, 632, 633, 653, 653, 655, 669, 678, 698, 705, 705, 721, 747, 749, 754, 761, 780, 783, 786, 788], "q = (1/2, 0, 1/2)": [28, 28, 32, 32, 47, 47, 49, 49, 53, 53, 58, 58, 63, 63, 68, 68, 69, 69, 75, 75, 80, 80, 91, 91, 93, 93, 105, 105, 108, 108, 117, 117, 123, 123, 126, 126, 136, 136, 142, 142, 147, 147, 149, 149, 161, 161, 164, 164, 183, 183, 192, 192, 203, 203, 203, 203, 208, 208, 216, 216, 230, 230, 250, 250, 258, 258, 262, 262, 274, 274, 284, 284, 298, 298, 306, 306, 321, 321, 332, 332, 338, 338, 345, 345, 366, 366, 371, 371, 375, 375, 397, 397, 400, 400, 420, 420, 444, 444, 462, 462, 467, 467, 495, 495, 545, 545, 572, 572, 614, 614, 629, 629, 632, 632, 643, 643, 653, 653, 669, 669, 705, 705, 717, 717, 748, 748, 758, 758, 783, 783, 789, 789], "q = (1/2, 1/2, 0)": [38, 38, 48, 48, 53, 53, 57, 57, 58, 58, 64, 64, 66, 66, 76, 76, 77, 77, 78, 78, 83, 83, 88, 88, 91, 91, 99, 99, 111, 111, 119, 119, 121, 121, 125, 125, 131, 131, 135, 135, 142, 142, 146, 146, 155, 155, 163, 163, 166, 166, 182, 182, 195, 195, 203, 203, 207, 207, 220, 220, 230, 230, 240, 240, 261, 261, 271, 271, 282, 282, 291, 291, 308, 308, 312, 312, 320, 320, 327, 327, 352, 352, 359, 359, 368, 368, 374, 374, 387, 387, 396, 396, 414, 414, 431, 431, 452, 452, 470, 470, 484, 484, 501, 501, 550, 550, 568, 568, 604, 604, 621, 621, 637, 637, 647, 647, 658, 658, 672, 672, 676, 676, 723, 723, 745, 745, 752, 752, 775, 775, 777, 777], "q = (1/2, 1/2, 1/2)": [41, 41, 43, 43, 53, 53, 54, 54, 60, 60, 62, 62, 66, 66, 75, 75, 75, 75, 82, 82, 82, 82, 89, 89, 95, 95, 102, 102, 104, 104, 116, 116, 117, 117, 126, 126, 135, 135, 136, 136, 140, 140, 148, 148, 152, 152, 163, 163, 173, 173, 184, 184, 194, 194, 202, 202, 207, 207, 216, 216, 232, 232, 239, 239, 258, 258, 270, 270, 282, 282, 300, 300, 306, 306, 308, 308, 325, 325, 325, 325, 351, 351, 360, 360, 367, 367, 375, 375, 388, 388, 393, 393, 418, 418, 424, 424, 451, 451, 472, 472, 483, 483, 501, 501, 548, 548, 571, 571, 603, 603, 620, 620, 641, 641, 644, 644, 659, 659, 671, 671, 677, 677, 724, 724, 745, 745, 751, 751, 776, 776, 776, 776], "q = (0, 1/2, 0)": [41, 41, 46, 46, 49, 49, 55, 55, 60, 60, 60, 60, 66, 66, 72, 72, 76, 76, 80, 80, 86, 86, 93, 93, 95, 95, 99, 99, 105, 105, 114, 114, 124, 124, 127, 127, 130, 130, 134, 134, 138, 138, 142, 142, 153, 153, 165, 165, 166, 166, 187, 187, 197, 197, 202, 202, 208, 208, 212, 212, 232, 232, 244, 244, 263, 263, 272, 272, 289, 289, 293, 293, 309, 309, 313, 313, 319, 319, 322, 322, 348, 348, 360, 360, 370, 370, 377, 377, 387, 387, 395, 395, 415, 415, 425, 425, 459, 459, 465, 465, 484, 484, 501, 501, 550, 550, 570, 570, 607, 607, 620, 620, 636, 636, 644, 644, 657, 657, 671, 671, 677, 677, 726, 726, 744, 744, 753, 753, 775, 775, 776, 776], "q = (0, 1/2, 1/2)": [43, 43, 44, 44, 50, 50, 53, 53, 60, 60, 63, 63, 68, 68, 73, 73, 74, 74, 83, 83, 86, 86, 92, 92, 96, 96, 97, 97, 105, 105, 109, 109, 121, 121, 127, 127, 132, 132, 136, 136, 138, 138, 148, 148, 150, 150, 164, 164, 170, 170, 183, 183, 192, 192, 208, 208, 210, 210, 217, 217, 235, 235, 243, 243, 264, 264, 268, 268, 279, 279, 299, 299, 308, 308, 313, 313, 316, 316, 323, 323, 350, 350, 360, 360, 370, 370, 375, 375, 388, 388, 395, 395, 414, 414, 429, 429, 459, 459, 466, 466, 481, 481, 503, 503, 550, 550, 568, 568, 607, 607, 619, 619, 640, 640, 641, 641, 658, 658, 670, 670, 678, 678, 725, 725, 745, 745, 752, 752, 775, 775, 776, 776]}, "dispersion_cm-1": {"(ζ, 0, 0)": {"ζ = 0": [0, 0, 0, 37, 38, 43, 47, 50, 52, 55, 55, 59, 61, 65, 66, 68, 75, "…", 761, 777, 780, 785, 787], "ζ = 1/4*": [14, 20, 31, 35, 40, 42, 44, 49, 51, 55, 57, 59, 61, 63, 66, "…", 762, 780, 780, 784, 788], "ζ = 1/2": [25, 30, 36, 36, 41, 41, 44, 53, 54, 58, 59, 60, 63, 64, 65, "…", 761, 780, 783, 787, 788]}, "(0, ζ, 0)": {"ζ = 0": [0, 0, 0, 37, 38, 43, 47, 50, 52, 55, 56, 59, 61, 61, 66, 74, 74, "…", 762, 771, 777, 785, 788], "ζ = 1/4*": [21, 26, 34, 37, 45, 48, 51, 55, 57, 59, 61, 64, 65, 66, 67, "…", 758, 772, 774, 781, 783], "ζ = 1/2": [41, 41, 46, 46, 49, 49, 55, 55, 59, 59, 60, 60, 66, 66, 72, 72, 76, 76, 80, 80, 86, 86, 93, 93, 95, 95, 99, 99, 105, 105, "…", 726, 726, 744, 744, 753, 753, 775, 775, 776, 776]}, "(0, 0, ζ)": {"ζ = 0": [0, 0, 0, 37, 38, 43, 47, 50, 52, 55, 55, 59, 61, 65, 66, 67, 74, "…", 761, 773, 777, 785, 787], "ζ = 1/4*": [9, 11, 17, 32, 32, 44, 49, 51, 52, 53, 57, 57, 61, 65, 66, "…", 761, 773, 776, 785, 787], "ζ = 1/2": [22, 22, 22, 22, 35, 35, 51, 51, 52, 52, 57, 57, 63, 63, 69, 69, 71, 71, 78, 78, 84, 84, 90, 90, 94, 94, 105, 105, 109, 109, "…", 714, 714, 752, 752, 760, 760, 774, 774, 786, 786]}}, "density_of_states": {"bin_width_cm-1": 40, "percent_of_modes": [2, 12, 10, 10, 6, 7, 5, 6, 5, 6, 3, 4, 2, 2, 2, 5, 4, 2, 4, 3]}, "mean_frequency_cm-1": 313, "mean_frequency_by_element_cm-1": {"Ba": 77, "Te": 179, "O": 405}, "debye_temperature_of_the_mean_frequency_K": 601, "widest_gap_cm-1": 42, "branch_groups": [{"branches": 104, "range_cm-1": [0, 503], "kinetic_energy_percent": {"O": 56, "Te": 32, "Ba": 12}}, {"branches": 4, "range_cm-1": [545, 594], "kinetic_energy_percent": {"O": 94}}, {"branches": 10, "range_cm-1": [601, 659], "kinetic_energy_percent": {"O": 92}}, {"branches": 6, "range_cm-1": [668, 732], "kinetic_energy_percent": {"O": 91}}, {"branches": 4, "range_cm-1": [743, 762], "kinetic_energy_percent": {"O": 91}}, {"branches": 4, "range_cm-1": [771, 792], "kinetic_energy_percent": {"O": 90, "Te": 10}}], "zero_point_energy_meV_per_atom": 58.3, "vibrational_free_energy_meV_per_atom": {"50 K": 58, "100 K": 54, "200 K": 40, "298 K": 18, "600 K": -88, "1000 K": -284}, "vibrational_entropy_J_per_K_mol_atoms": {"50 K": 3.4, "100 K": 8.8, "200 K": 18.2, "298 K": 25.5, "600 K": 40.8, "1000 K": 53.0}, "isochoric_heat_capacity_J_per_K_mol_atoms": {"50 K": 5.5, "100 K": 10.5, "200 K": 16.6, "298 K": 19.9, "600 K": 23.3, "1000 K": 24.3}, "isochoric_specific_heat_at_298_K_J_per_g_K": 0.346, "mean_on_site_force_constant_N_per_m": {"Ba": 60, "Te": 435, "O": 195}, "rms_displacement_along_one_axis_at_298_K_Å": {"Ba": 0.123, "Te": 0.099, "O": 0.127}, "rms_displacement_along_one_axis_at_0_K_Å": {"Ba": 0.043, "Te": 0.036, "O": 0.064}, "rms_displacement_by_axis_at_298_K_Å": {"Ba": {"a": 0.11, "b": 0.127, "c": 0.119}, "Te": {"a": 0.101, "b": 0.094, "c": 0.1}, "O": {"a": 0.131, "b": 0.121, "c": 0.126}}}, "structure": {"cell": {"a": 10.303, "b": 5.29, "c": 15.704, "beta": 121.15}, "sites": [["Ba", "4e", 0.0803, 0.2404, 0.3949], ["Te", "4e", 0.2356, 0.2281, 0.2079], ["Te", "4e", 0.3129, 0.7399, 0.1066], ["Te", "4e", 0.4235, 0.6952, 0.9074], ["O", "4e", 0.063, 0.2145, 0.7118], ["O", "4e", 0.1585, 0.5236, 0.0961], ["O", "4e", 0.1585, 0.0285, 0.0886], ["O", "4e", 0.2441, 0.7293, 0.4725], ["O", "4e", 0.2569, 0.6279, 0.7692], ["O", "4e", 0.3959, 0.1456, 0.4343], ["O", "4e", 0.4198, 0.1156, 0.6202]], "relaxed_in": "r²SCAN", "starting_structure": "a measured one from the Crystallography Open Database"}, "ground_state": {"method": "r²SCAN", "program": "dft", "energy_above_hull_meV_per_atom": 0, "magnetic_order": "none"}, "notes_on_the_results": {"notes": ["The zone's boundary is listed only where a wave doubles the cell. The softest mode there has 61% of its kinetic energy on Te, 21% on Ba and 18% on O. O moves furthest."]}, "run_times": {"this_property": ["r²SCAN single point, 298 runs: from 15 s (44 atoms, 32 k-points) to 2.6 min (88 atoms, 16 k-points) on 16 vCPUs, summing to 3.9 h.", "r²SCAN DFPT permittivity and Born charges with their ground state (44 atoms, 16 k-points, further k-points of its own for the field's response): 48 s on 16 vCPUs (AMD EPYC).", "phonopy, phonon spectrum and thermal properties from given force constants (44 atoms): 12 s on 4 vCPUs (AMD EPYC).", "phonopy, phonon density of states from given force constants (44 atoms): 5 s on 4 vCPUs (AMD EPYC).", "phonopy, phonon dispersion from given force constants (44 atoms): 2 s on 4 vCPUs (AMD EPYC).", "Together these used 63 vCPU-hours."]}}